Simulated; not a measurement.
{"property": "energy of a planar fault", "host": "C", "host_structure": "diamond-cubic", "fault": "intrinsic stacking fault on (1 1 1)", "series": ["The intrinsic stacking fault on (1 1 1) in diamond-cubic crystals", "Planar faults in diamond-cubic C"], "definition": "The energy is the excess over the perfect crystal, for each unit of the fault's area.", "method": "r²SCAN, with plane waves and PAW, in a periodic cell of 46 atoms with no vacuum, and one fault in its 47 Å. The stacking defines the structure, so none was searched for. The atoms and the cell relaxed along the normal, keeping the threefold symmetry. The plane waves faded out smoothly about a cutoff of 390 eV, with Gaussian smearing of 0.01 eV, and energies are taken to zero width. It was relaxed on 11×11×1 k-points, and its energy is on 18×18×1. The DFT code's search for lower electronic states ran on each final structure, and included magnetic ones. HSE06, PBEsol and LDA repeated it as single points on r²SCAN's structures, at 390, 390 and 390 eV. The structures were scaled by 0.998 for PBEsol and 0.992 for LDA, which brings the pure host to that functional's own volume. HSE06 took the coarser mesh, and its energies add r²SCAN's change from that to the finer one. TASK gave band edges alone. There is no spin–orbit coupling, and no vibration or temperature. Neighbours are listed out to 1.88 Å, or to 1.22 times the nearest one's distance if that is more.", "known_errors": "Against measured intrinsic, I2 and single Shockley faults in 20 semiconductors, the median error was 10% (6 mJ/m²) in r²SCAN, 11% in HSE06, 18% in PBEsol and 29% in LDA. r²SCAN missed by a factor of 1.7 to 4.6 in ZnO, where it was low, and in GaN, InN, BeO, ZnS and ZnSe, where it was high. Other stackings' energies weren't checked. Cells half as long again moved 14 faults' energies by 1.2 mJ/m² (0.5%) on average, and at most by 9 (2.5%).", "fault_energy_mJ_per_m2": {"r2SCAN": 296, "HSE06": 315, "PBEsol": 250, "LDA": 269}, "agreement": "The methods agree on the sign. They span 65, or 23% of their mean size.", "beyond_DFT": {"about": "The random-phase approximation on r²SCAN's orbitals, in the DFT code, for unrelaxed and evenly spaced layers in a cell of 16 atoms, on 14×14×2 k-points, at 570 eV with screening to 300. The estimate adds its difference from r²SCAN there to r²SCAN's relaxed energy. On 19 measured faults such estimates had a median error of 16% (4 mJ/m²), against about 10% for r²SCAN.", "in_that_cell_mJ_per_m2": {"r2SCAN": 350, "RPA": 357}, "RPA_estimate_mJ_per_m2": 304}, "band_edges": {"about": "These are one-electron levels of the repeated cell, with no exciton. Each shift is from the perfect crystal's edge, aligned by the atoms' potentials midway between faults, and a narrowing over the gap means that the bands overlap. r²SCAN looked for the edges at the crystal's valleys and along lines of the plane's zone, and the other functionals took its best k-points, which are in the cell's first two reciprocal vectors. A share is a level's within 4 Å of a fault's middle, where 17% of the atoms lie. A level that the fault binds weakly or repels depends on the faults' spacing. A shift away from the gap comes from the repetition, and a lone fault has none. Against 12 measured falls of an exciton's energy at stacking faults, HSE06's narrowing had a median error of 23% (0.03 eV). It was within 15% for six of seven faults in 4H-SiC and 78% too large for the (4,1) fault, and 31 to 52% too small in GaN, ZnO and GaAs. Other boundaries' levels weren't checked. Cells half as long again moved five narrowings by 0.02 eV (14%) on average, and more than doubled 3C-SiC's, which is polar.", "HSE06": {"perfect_gap_eV": 5.296, "narrowing_eV": 0.011, "last_filled_level": {"shift_eV": 0.046, "share_near_a_fault": 0.47, "k_in_the_plane": [0.0, 0.0]}, "first_empty_level": {"shift_eV": 0.035, "share_near_a_fault": 0.03, "k_in_the_plane": [0.365, 0.0]}}, "r2SCAN": {"perfect_gap_eV": 4.358, "narrowing_eV": 0.012, "last_filled_level": {"shift_eV": 0.046, "share_near_a_fault": 0.47, "k_in_the_plane": [0.0, 0.0]}, "first_empty_level": {"shift_eV": 0.034, "share_near_a_fault": 0.03, "k_in_the_plane": [0.365, 0.0]}}, "TASK": {"perfect_gap_eV": 4.326, "narrowing_eV": 0.011, "last_filled_level": {"shift_eV": 0.048, "share_near_a_fault": 0.45, "k_in_the_plane": [0.0, 0.0]}, "first_empty_level": {"shift_eV": 0.036, "share_near_a_fault": 0.03, "k_in_the_plane": [0.365, 0.0]}}, "agreement_on_the_narrowing": "The methods agree on the sign. They span 0.001, or 9% of their mean size."}, "at_the_fault_r2SCAN": {"energy_for_each_cell_of_the_plane_meV": 101.4, "area_of_that_cell_ang2": 5.49, "on_the_coarser_mesh_mJ_per_m2": 296, "expansion_along_the_normal_ang": 0.058, "before_relaxing_mJ_per_m2": 349, "layers_by_cubic_or_hexagonal_stacking": "ccccccccccchhcccccccccc", "nearest_inequivalent_atoms": [{"element": "C", "height_ang": -4.4, "stacking": "cubic", "neighbours_ang": "4 C at 1.542", "bader_charge_e": 0.0}, {"element": "C", "height_ang": -3.88, "stacking": "cubic", "neighbours_ang": "4 C at 1.541", "bader_charge_e": 0.0}, {"element": "C", "height_ang": -2.34, "stacking": "cubic", "neighbours_ang": "4 C at 1.542", "bader_charge_e": 0.01}, {"element": "C", "height_ang": -1.82, "stacking": "hexagonal", "neighbours_ang": "3 C at 1.543, 1 C at 1.564", "bader_charge_e": -0.01}, {"element": "C", "height_ang": -0.26, "stacking": "hexagonal", "neighbours_ang": "3 C at 1.544, 1 C at 1.564", "bader_charge_e": 0.0}]}, "perfect_crystal_r2SCAN": {"space_group": "Fd-3m (227)", "unstrained_cell_to_which_the_indices_refer": {"a_ang": 3.56, "b_ang": 3.56, "c_ang": 3.56, "alpha": 90.0, "beta": 90.0, "gamma": 90.0}, "bulk_modulus_at_fixed_shape_and_sites_GPa": 452, "unstrained_gap_eV": 4.36, "atoms": [{"element": "C", "neighbours_ang": "4 C at 1.541", "bader_charge_e": 0.0}]}, "structure_r2SCAN": {"space_group": "P-3m1 (164)", "cell_ang": [[2.517, 0.0, 0.0], [1.259, 2.18, 0.0], [0.0, 0.0, 47.328]], "atoms_ang": ["C 0.000 0.000 -0.028", "C 0.000 0.000 1.514", "C 2.517 1.453 2.028", "C 2.517 1.453 3.569", "C 1.259 0.727 4.083", "C 1.259 0.727 5.624", "C 0.000 0.000 6.138", "C 0.000 0.000 7.680", "C 2.517 1.453 8.194", "C 2.517 1.453 9.735", "C 1.259 0.727 10.249", "C 1.259 0.727 11.790", "C 0.000 0.000 12.304", "C 0.000 0.000 13.845", "C 2.517 1.453 14.359", "C 2.517 1.453 15.901", "C 1.259 0.727 16.415", "C 1.259 0.727 17.956", "C 0.000 0.000 18.470", "C 0.000 0.000 20.011", "C 2.517 1.453 20.525", "C 2.517 1.453 22.065", "C 1.259 0.727 22.583", "C 1.259 0.727 24.147", "C 2.517 1.453 24.668", "C 2.517 1.453 26.232", "C 1.259 0.727 26.750", "C 1.259 0.727 28.289", "C 0.000 0.000 28.804", "C 0.000 0.000 30.345", "C 2.517 1.453 30.859", "C 2.517 1.453 32.400", "C 1.259 0.727 32.914", "C 1.259 0.727 34.456", "C 0.000 0.000 34.969", "C 0.000 0.000 36.511", "C 2.517 1.453 37.025", "C 2.517 1.453 38.566", "C 1.259 0.727 39.080", "C 1.259 0.727 40.621", "C 0.000 0.000 41.135", "C 0.000 0.000 42.677", "C 2.517 1.453 43.190", "C 2.517 1.453 44.732", "C 1.259 0.727 45.246", "C 1.259 0.727 46.787"]}, "run_times": ["r²SCAN relaxation of the perfect crystal, in the DFT code (2 atoms): 6 s on 8 vCPUs (AMD EPYC).", "r²SCAN relaxation of a fault, with single points of it and of the perfect crystal, in the DFT code (46 atoms): 70 s on 16 vCPUs (AMD EPYC).", "HSE06 single points on r²SCAN's structures, in the DFT code (46 atoms): 44 s on one H200.", "PBEsol search for the perfect crystal's volume, in the DFT code (2 atoms): 3 s on 8 vCPUs (AMD EPYC).", "PBEsol single points on r²SCAN's structures, in the DFT code (46 atoms): 31 s on 16 vCPUs (AMD EPYC).", "LDA search for the perfect crystal's volume, in the DFT code (2 atoms): 3 s on 8 vCPUs (AMD EPYC).", "LDA single points on r²SCAN's structures, in the DFT code (46 atoms): 38 s on 16 vCPUs (AMD EPYC).", "TASK single points on r²SCAN's structures, in the DFT code (46 atoms): 68 s on 16 vCPUs (AMD EPYC).", "r²SCAN single points with the RPA's energy, on short unrelaxed cells, in the DFT code (16 atoms): 24 s on one H200."]}